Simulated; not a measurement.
{"formula": "Nb2O2(Se2O5)(SeO3)2", "space_group": "Pc", "property": "surface energy and band edges", "of": {"face": "(0 1 0)", "termination": "NbO2Se, with Se at 0.25 Å beneath it as cut"}, "method": {"name": "r²SCAN on a slab", "program": "dft"}, "notes": ["The cut parts a slightly buckled plane of atoms, and a face that ends in the whole plane can have very different values.", "The cut breaks 7.3 Nb–O (1.98 to 2.15 Å) and 2.4 Se–O (1.84 Å) bonds per nm², for the two new faces together.", "The slab is bare and stoichiometric. A learned potential (PET-OMat) chose its cut and starting positions, from which r²SCAN relaxed it.", "The remaining notes are on the crystal's structure and ground state.", "The gap in r²SCAN is typically 20 to 30% too narrow, by our tests."], "caution": "Some of these results are doubtful; see the notes after them.", "structure": {"cell": {"a": 11.461, "b": 6.724, "c": 7.59, "beta": 108.95}, "sites": [["Nb", "2a", 0, 0.0043, 0], ["Nb", "2a", 0.3496, 0.4932, 0.8893], ["Se", "2a", 0.0126, 0.4442, 0.7393], ["Se", "2a", 0.336, 0.0567, 0.1524], ["Se", "2a", 0.6613, 0.4824, 0.4333], ["Se", "2a", 0.6739, 0.0709, 0.7794], ["O", "2a", 0.0034, 0.0781, 0.2282], ["O", "2a", 0.011, 0.2871, 0.5592], ["O", "2a", 0.168, 0.4784, 0.8323], ["O", "2a", 0.1828, 0.0144, 0.0538], ["O", "2a", 0.3327, 0.2156, 0.3279], ["O", "2a", 0.3552, 0.4212, 0.6647], ["O", "2a", 0.3595, 0.2133, 0.9899], ["O", "2a", 0.5305, 0.4727, 0.5034], ["O", "2a", 0.5879, 0.0995, 0.3288], ["O", "2a", 0.6775, 0.246, 0.964], ["O", "2a", 0.7669, 0.4157, 0.626], ["O", "2a", 0.8205, 0.0212, 0.3891], ["O", "2a", 0.9921, 0.287, 0.9028]], "relaxed_in": "r²SCAN", "starting_structure": "a calculated one from the Materials Project", "slab": {"atoms": 76, "thickness_A": 13.4, "surface_cell": {"a": 7.59, "b": 11.46, "gamma": 108.9}}}, "values": {"surface_energy_J_per_m2": null, "ionisation_energy_eV": null, "electron_affinity_eV": null}, "ground_state": {"method": "r²SCAN", "program": "dft", "energy_above_hull_meV_per_atom": 0, "magnetic_order": "none"}, "notes_on_the_results": {"notes": ["More than 3.5 Å below the face, neighbouring atoms move 1.3 Å against each other as the slab relaxes, so it may no longer be a piece of this crystal. So its figures are unreliable, and none is given as a value."], "on_the_method": {"known_error": "None applies, since it gives no value."}}, "run_times": {"this_property": ["The learned potential PET-OMat, first guess at the structure, which DFT may not use (38 atoms): 14 s on 4 vCPUs (AMD EPYC).", "The learned potential PET-OMat, screening and relaxations of candidate slabs, 6 runs: from 3.7 min (at most 128 atoms, 1 face) to 14 min (at most 128 atoms, 13 faces) on 16 vCPUs, summing to 40 min.", "r²SCAN single point, 21 runs: from 10 s (38 atoms, 30 k-points) to 19 min (190 atoms, 30 k-points, cell with vacuum) on 16 vCPUs, summing to 70 min.", "r²SCAN single point (38 atoms, 20 k-points): 46 s on 4 vCPUs (Intel Xeon).", "r²SCAN relaxation in a fixed cell, 3 runs (6 k-points, cell with vacuum): from 49 s (76 atoms, 13 steps) to 4.7 min (114 atoms, 12 steps) on 16 vCPUs, summing to 6.8 min.", "r²SCAN single point with band energies (114 atoms, 6 k-points, bands at 17 k-points, cell with vacuum): 86 s on 16 vCPUs (AMD EPYC).", "r²SCAN single point with band energies, 2 runs (38 atoms, bands at 1 k-point): 21 s (12 k-points) and 26 s (18 k-points) on 4 vCPUs (Intel Xeon).", "HSE06 single point with band energies (38 atoms, 18 k-points, bands at 1 k-point): 77 s on 16 vCPUs (Intel Xeon).", "Together these used 32 vCPU-hours.", "These runs were for 7 cuts of its faces together."]}}